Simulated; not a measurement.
{"formula": "CsCuMn2I8", "space_group": "P-3", "property": "orbital make-up of the electronic states", "method": {"name": "r²SCAN+U+rVV10 (U = 1.7 eV on Mn), with Löwdin's projections of the states", "program": "our DFT code", "known_error": "In our tests on eleven compounds of Cr to Ni, VASP's U, which acts on other orbitals than our DFT code's, gave the d states 1 to 9 points more of the valence edge, in one made the lowest empty state another band's, and moved the d states' centre up by up to 0.4 eV and the anion's p down by up to 0.6 in the five where those were compared, while another choice of orbitals often changes a share by 10 to 60% of itself."}, "notes": ["Our DFT code projects the states on free atoms' orbitals, made orthogonal by Löwdin's method, and our own script averages over energy, so counts and shares are approximate.", "A shell's centre is the mean energy of the middle 80% of its filled states, over all its element's atoms, and its marks are the means around their 10% and 90% points. Its count includes its share of the bonds, so a formally empty shell has one too.", "Energies are from the Fermi level, and states are counted down to −12 eV, or −17 for Cs 5p and I 5p. A shell may have gaps between its marks, so its centre is a mean and needn't be a level. Weight in a distant band can pull a mark far out, and the centre too.", "The U lowers the filled states of the shell that it acts on and raises the empty ones, so these figures depend on its size.", "Densities of states are of both spins, and are converged to about 5%, except beside narrow peaks and in dips. Those at the Fermi level are averaged over about 0.1 eV, so beside a steep edge they take in its tail.", "The empty d shell of Cs isn't projected on, though those of Ca, Sr and Ba are. So the other atoms' figures take in part of that weight, and can read up to about a fifth higher than they would beside one of those three.", "The rest of the states lies in shells that aren't named, such as most elements' outer s, or in no orbital, as between the atoms. Most metals' empty p shells aren't projected on, so their neighbours' counts and shares take in part of that weight.", "These states are calculated without spin–orbit coupling, which would split Cs 5p and I 5p.", "The remaining notes are on the crystal's structure and ground state.", "r²SCAN binds monovalent Cu in halides too weakly against divalent Cu and the metal, by 0.3 to 0.5 eV for each Cu atom in our tests against measurement. So it makes the real CuCl, CuBr and CuI unstable, and halides with less Cu too stable.", "r²SCAN+U+rVV10 can choose the wrong magnetic order, or give one to a crystal that really has none."], "caution": "The crystal's structure or ground state is in some doubt; see the notes after the results.", "values": {"filled_shells": {"Cs 5p": {"electrons_per_atom": 6.0, "centre_eV": -7.49, "lower_mark_eV": -7.5, "upper_mark_eV": -7.4}, "Cu 3d": {"electrons_per_atom": 9.5, "centre_eV": -2.79, "lower_mark_eV": -3.8, "upper_mark_eV": -1.6}, "Mn 3d": {"electrons_per_atom": 5.3, "centre_eV": -3.91, "lower_mark_eV": -4.4, "upper_mark_eV": -1.7}, "I 5p": {"electrons_per_atom": 5.4, "centre_eV": -1.79, "lower_mark_eV": -3.8, "upper_mark_eV": -0.5}}, "states_at_the_fermi_level_per_eV_per_atom": 0.36, "mean_states_per_eV_per_atom_in_ranges_from_the_fermi_level": {"−1.5 to 0 eV": 1.22, "−0.3 to 0 eV": 0.55, "0 to 0.3 eV": 0.32, "0 to 1.5 eV": 0.11}, "shares_at_the_fermi_level_percent": {"I 5p": 83, "Cu 3d": 11, "Mn 3d": 4, "the rest": 2}, "states_at_the_fermi_level_per_eV_per_atom_of_its_element": {"Cu 3d": 0.49, "Mn 3d": 0.078, "I 5p": 0.45}}, "structure": {"cell": {"a": 7.172, "c": 9.952}, "sites": [["Cs", "1a", 0, 0, 0], ["Cu", "1b", 0, 0, 0.5], ["Mn", "2d", "1/3", "2/3", 0.2666], ["I", "2d", "1/3", "2/3", -0.0009], ["I", "6g", -0.0266, 0.298, 0.3372]], "relaxed_in": "r²SCAN+U+rVV10 (U = 1.7 eV on Mn)", "starting_structure": "a calculated one from the Alexandria database"}, "ground_state": {"method": "r²SCAN+U+rVV10", "program": "our DFT code", "energy_above_hull_meV_per_atom": 96, "magnetic_order": "ferrimagnetic"}, "notes_on_the_results": {"notes": ["Within 1.5 eV of the Fermi level the density of states, per eV and atom and averaged over about 0.1 eV, is highest (1.61) at −0.75 eV. Within 1.5 eV of the Fermi level it is lowest (0.000) at the upper end of that range.", "The remaining notes are on the crystal's structure and ground state.", "The Mn ions lie on a symmetry axis and, by a rough count from the net moment, may have their d level partly filled. Uniform strains that split it led to no clearly lower state, but no run started from a Jahn–Teller distortion that alternates from ion to ion. So r²SCAN+U+rVV10 could have missed a gap that needs such a distortion, or an order of the orbitals or charges.", "The electrons with a U may settle in several states, and this is the lowest that a search found in this cell.", "The crystal comes out as a metal with its U, which suits insulators: a U favours moments, and an order of charges or orbitals that would open a gap can be missed."]}, "run_times": {"this_property": ["Our DFT code, r²SCAN+U+rVV10 single point with density of states (12 atoms, 144 k-points, 847-point k-mesh for the density of states, spin-polarised): 3.0 min on 16 vCPUs (Intel Xeon)."]}}